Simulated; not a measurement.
{"property": "core-level binding energies and their shifts (XPS)", "surface": "bare Si(100), with buckled dimers (p(2×2))", "species": "SiMe3(OMe) (methoxytrimethylsilane), adsorbed whole. Its O is bonded to 1 Si of the surface.", "structure_from": "r²SCAN+rVV10 in our DFT code relaxed it, after a search with a learned potential. It's the lowest structure found in which the adsorbate stays whole, but the search also met a lower product of a reaction. In that functional it lies at -1.38 eV from the clean slab and the free adsorbate.", "series": ["Core levels after adsorption of trimethylsilyl compounds, Me3SiX, on bare Si(100), with buckled dimers (p(2×2)), changing the group X", "Core levels after adsorption of SiMe3(OMe) on Si(100), changing how the surface is ended"], "slab": "The slab was cut from the bulk crystal, with 7 atomic layers and an H-capped back. The lowest 2 layers and their H are held. Here its cell has 57 Si, 28 H, 4 C and O in all, on 1.18 nm², which makes 0.85 of the added species per nm². The p(2×2) buckling stands in for the real face's closely related c(4×2).", "definition": "A binding energy is the energy that takes one electron out of that atom's core shell, with the other electrons relaxed and the nuclei held, as in the main line of an X-ray photoelectron spectrum (XPS). It counts from the clean face's vacuum level, with the substrate's own lines held where they are on the clean face, as spectra are aligned in practice. A measured spectrum counts from the sample's Fermi level, and so lies several eV lower, so it's the distances between the lines here, the substrate's included, that compare with one. A shift is this line less the other, so that a positive one is a higher binding energy. Its initial-state part is the change in the depth of the shell's Kohn–Sham level without a hole, and its final-state part is the rest, which is negative where the hole is better screened. Satellites, multiplets and vibrations are left out.", "method": "Plane-wave PAW DFT in VASP 6.6.1, in r²SCAN, HSE06 and PBEsol, all on that one structure, with a cutoff of 450 eV, real-space projectors, Gaussian smearing of 0.05 eV, a shifted 2×2 mesh, and the Coulomb kernel cut off across the vacuum. The PAW files are Si_GW, H, C and O. Each energy is the difference of two self-consistent total energies, with and without the hole (ΔSCF). The hole is spherical and has no spin, and the rest of the core is frozen. The runs have no spin. The electron leaves the slab. Our own classical correction turns the thin slab, with a hole in every cell, into a thick solid with one hole. It treats the hole as a charge in a layered dielectric (after Komsa and Pasquarello, Phys. Rev. Lett. 110, 095505, 2013), whose permittivity is the slab's own answer to a field in r²SCAN. With a hole the bands' fillings are held, with few or no empty bands, so VASP's warnings of too few bands and of their order are expected. The energy is minimised until a step gains under 3 meV, or for at most 16 steps (twice, if those still gain over 30), in PBEsol from the ground state's orbitals, and then in each other functional from the last one's. That aims at the state which grows out of the ground state, though where the hole pulls an empty level down, electrons can drift into it. HSE06 took one point of that mesh, plus r²SCAN's change from there to the whole mesh. Charges are Bader's, from critic2, and count the hole's own. They're only a rough guide to a shift, since a hole makes its atom's basin swell, and the border between two atoms of one element moves easily. So a species' gain of Bader electrons overstates what the hole draws from the slab, most of all where its atom is bonded to the surface. A bond here is a distance within about 0.4 Å of the sum of two covalent radii.", "scale": "The calculation gives only differences, so each functional is made to match one measured line of each element, which no shift depends on: Si 2p3/2 at 107.1 eV in SiH4 gas (our estimate from the 107.3 eV that Ozaki et al., 2016 give for Si 2p, which we take for the doublet's centre); O 1s at 539.9 eV in H2O gas (as given by Ozaki et al., 2016); C 1s at 290.84 eV in CH4 gas (as given by Wang and Chong, 2025).", "known_errors": "Our lab check was on bare and ended faces of Si, Ge, diamond and SiC, small organic molecules on Si and Ge, and bare III–V faces. r²SCAN missed 31 measured shifts between two lines of one element in one sample by 0.12 eV on average, or 25% of their mean size (HSE06 by 0.12 eV and PBEsol by 0.14 eV), and by 0.6 at most, and had the right sign in 24 of the 25 of 0.2 eV or more. It missed 6 distances between lines of unlike elements by 0.17 eV on average, or 0.06% (HSE06 by 0.16 eV and PBEsol by 0.24 eV), and by 0.3 at most. In a change of those from one species or surface to another it missed by 0.23 eV, or 25% of the changes' mean size. That met our own marks. It had no case like this one, with such a species on this sort of substrate, so these values' errors may be larger. On the molecules by which we chose the PAW files, r²SCAN's shifts differed on average from those of all-electron PySCF, whose whole core relaxes, by 0.18 eV for Si (7%; 6 molecules; 0.11 eV in the final-state part alone), 0.03 eV for O (2%; 8 molecules; 0.05 eV in the final-state part alone) and 0.05 eV for C (1%; 10 molecules; 0.03 eV in the final-state part alone). In tests on a few insulators and semiconductors, a line moved by 0.03 eV on average and 0.16 at most with the holes twice as far apart, at the same coverage (21 holes, in PBEsol); by 0.03 eV on average and 0.10 at most with a thicker slab (9 holes, in PBEsol); by 0.01 eV on average and 0.08 at most with a finer k-mesh (15 holes, in PBEsol); by 0.03 eV on average and 0.13 at most with a cutoff of 600 eV and exact projectors (9 holes, in r²SCAN). No shift of a surface species from a free molecule was checked against measurements, and such a one also has the error of the face's vacuum level. The lines are for this coverage, and include the field of the species in the other cells. In three PBEsol tests outside metals, a quarter of the coverage moved a line by 0.14 to 0.37 eV, or 14 to 27% of the species' change to the vacuum level. A line also depends on its structure: bonds 0.02 Å shorter moved one molecule's Hf 4f by 0.22 eV.", "substrate": {"about": "Its own lines are of a hole on one atom near the clean slab's middle, which is only 4 Å under its outermost atoms, moved by their initial-state shifts to the mean of that element's atoms there.", "binding_energy_eV": {"Si 2p3/2": {"r²SCAN": 104.24, "HSE06": 104.29, "PBEsol": 104.34}}, "standard_deviation_of_those_atoms'_levels_in_r²SCAN_eV": {"Si": 0.17}, "electronic_permittivity_in_the_slab's_middle_in_r²SCAN": 12.8, "change_of_the_vacuum_level_from_the_clean_face's_in_r²SCAN_eV": -1.3}, "lines": [{"line": "Si 2p3/2", "atom": "Si1", "which_is": "Si in SiMe3(OMe), bonded to O and 3 C", "atoms_like_it_with_itself": 1, "bond_lengths_ang": {"O": [1.76], "C": [1.85, 1.85, 1.86]}, "height_over_the_clean_face's_outermost_heavy_atom_ang": 2.9, "binding_energy_eV": {"r²SCAN": 107.08, "HSE06": 107.09, "PBEsol": 106.94}, "shifts": [{"from": "the substrate's own line", "eV": {"r²SCAN": 2.84, "HSE06": 2.8, "PBEsol": 2.6}, "initial-state_part_in_r²SCAN_eV": 1.08, "final-state_part_in_r²SCAN_eV": 1.76}, {"from": "free SiMe3(OMe)'s Si bonded to O and 3 C", "eV": {"r²SCAN": 0.77, "HSE06": 0.75, "PBEsol": 0.64}, "initial-state_part_in_r²SCAN_eV": 2.24, "final-state_part_in_r²SCAN_eV": -1.47}], "in_r²SCAN": {"bader_charge_without_and_with_the_hole_e": [2.87, 2.06], "species'_gain_of_bader_electrons_with_the_hole": 0.18, "correction_for_the_hole's_images_already_included_eV": 3.09}}, {"line": "O 1s", "atom": "O2", "which_is": "O in SiMe3(OMe), bonded to C and Si, and to Si of the surface", "atoms_like_it_with_itself": 1, "bond_lengths_ang": {"C": [1.47], "Si": [1.76], "surface Si": [1.86]}, "height_over_the_clean_face's_outermost_heavy_atom_ang": 1.3, "binding_energy_eV": {"r²SCAN": 538.92, "HSE06": 538.88, "PBEsol": 538.85}, "shifts": [{"from": "free SiMe3(OMe)'s O bonded to C and Si", "eV": {"r²SCAN": 1.34, "HSE06": 1.33, "PBEsol": 1.17}, "initial-state_part_in_r²SCAN_eV": 3.72, "final-state_part_in_r²SCAN_eV": -2.38}], "in_r²SCAN": {"bader_charge_without_and_with_the_hole_e": [-1.48, -0.89], "species'_gain_of_bader_electrons_with_the_hole": 0.22, "correction_for_the_hole's_images_already_included_eV": 2.73}}, {"line": "C 1s", "atom": "C3", "which_is": "C in SiMe3(OMe), bonded to 3 H and O", "atoms_like_it_with_itself": 1, "bond_lengths_ang": {"H": [1.09, 1.09, 1.09], "O": [1.47]}, "height_over_the_clean_face's_outermost_heavy_atom_ang": 1.2, "doubt": "Its energy was slow to settle, probably as electrons drifted into a level that the hole pulls down. So every functional's value may include some or all of that transfer, and a measured line may be split, or lie higher. ", "binding_energy_eV": {"r²SCAN": 292.0, "HSE06": 292.06, "PBEsol": 291.78}, "shifts": [{"from": "free SiMe3(OMe)'s C bonded to 3 H and O", "eV": {"r²SCAN": -0.14, "HSE06": -0.09, "PBEsol": -0.3}, "initial-state_part_in_r²SCAN_eV": 2.04, "final-state_part_in_r²SCAN_eV": -2.18}], "in_r²SCAN": {"bader_charge_without_and_with_the_hole_e": [0.35, -0.67], "species'_gain_of_bader_electrons_with_the_hole": 0.24, "correction_for_the_hole's_images_already_included_eV": 2.69}}, {"line": "C 1s", "atom": "C4", "which_is": "C in SiMe3(OMe), bonded to 3 H and Si", "atoms_like_it_with_itself": 3, "bond_lengths_ang": {"H": [1.09, 1.09, 1.09], "Si": [1.85]}, "height_over_the_clean_face's_outermost_heavy_atom_ang": 3.0, "binding_energy_eV": {"r²SCAN": 289.65, "HSE06": 289.65, "PBEsol": 289.62}, "shifts": [{"from": "free SiMe3(OMe)'s C bonded to 3 H and Si", "eV": {"r²SCAN": -0.16, "HSE06": -0.19, "PBEsol": -0.24}, "initial-state_part_in_r²SCAN_eV": 1.46, "final-state_part_in_r²SCAN_eV": -1.62}], "in_r²SCAN": {"bader_charge_without_and_with_the_hole_e": [-0.79, -1.45], "species'_gain_of_bader_electrons_with_the_hole": 0.15, "range_of_the_like_atoms'_initial-state_shifts_from_this_one_eV": [-0.01, 0.34], "correction_for_the_hole's_images_already_included_eV": 3.06}}, {"line": "Si 2p3/2", "atom": "Si5", "which_is": "surface Si bonded to 3 Si, and to O of the species", "atoms_like_it_with_itself": 1, "bond_lengths_ang": {"Si": [2.37, 2.37, 2.41], "species O": [1.86]}, "height_over_the_clean_face's_outermost_heavy_atom_ang": -0.4, "binding_energy_eV": {"r²SCAN": 105.26, "HSE06": 105.33, "PBEsol": 105.27}, "shifts": [{"from": "the substrate's own line", "eV": {"r²SCAN": 1.02, "HSE06": 1.04, "PBEsol": 0.93}, "initial-state_part_in_r²SCAN_eV": 0.89, "final-state_part_in_r²SCAN_eV": 0.13}], "in_r²SCAN": {"bader_charge_without_and_with_the_hole_e": [0.27, -0.48], "correction_for_the_hole's_images_already_included_eV": 2.41}}], "agreement_of_the_functionals": {"shifts_whose_sign_they_agree_on": 5, "shifts_whose_sign_they_disagree_on": 0, "other_shifts_within_0.1_eV_of_zero_in_one_or_more": 1, "their_mean_span": "0.16 eV, or 15% of the shifts' mean size"}, "clean_face's_top_atoms'_binding_energies_in_r²SCAN_eV": ["Si bonded to 3 Si, 0.0 Å deep: 103.74", "Si bonded to 4 Si, 1.5 Å deep: 104.27", "Si bonded to 3 Si, 0.7 Å deep: 104.46"], "structure": {"about": "In Å, with z along the outward normal. The atoms with lines are numbered, and the rest of the species and the slab's nearest atoms follow.", "cell_ang": [[10.872, 0.0, 0.0], [0.0, 10.872, 0.0], [0.0, 0.0, 25.0]], "atoms": ["Si1 0.00 0.00 0.00", "O2 -0.54 0.54 -1.59", "C3 -1.50 1.65 -1.68", "C4 1.78 0.45 0.17", "Si5 0.04 -0.02 -3.26", "C -0.39 -1.80 0.14", "H -0.26 -2.11 1.18", "H 0.26 -2.42 -0.48", "H -1.43 -2.00 -0.15", "H 1.95 1.50 -0.07", "H 2.10 0.28 1.20", "H 2.42 -0.15 -0.48", "C -1.02 0.97 1.22", "H -0.66 0.69 2.22", "H -2.08 0.72 1.18", "H -0.91 2.05 1.12", "H -2.32 1.47 -1.00", "H -1.87 1.67 -2.70", "H -0.98 2.59 -1.45", "Si 0.90 1.92 -4.33", "Si -1.90 -0.88 -4.34", "Si 1.72 -1.70 -2.87", "Si -3.81 3.83 -2.89", "Si -2.87 -2.52 -2.90", "Si 2.54 2.89 -2.90", "Si -4.69 2.13 -4.33", "Si -3.30 0.62 -5.57", "Si -0.60 -2.09 -5.86", "Si 2.11 0.62 -5.86", "Si -2.11 4.71 -4.33", "Si 0.76 -3.31 -4.34", "Si 3.33 -0.74 -4.34", "Si -0.60 3.32 -5.56"]}, "run_times": ["the ground state of a slab in VASP, in PBEsol and then r²SCAN, with its answer to a field (90 atoms): 442 s on 16 vCPUs (AMD EPYC).", "the ground state of a slab in VASP, in PBEsol and then r²SCAN and then HSE06 (90 atoms): 696 s on 16 vCPUs (AMD EPYC).", "a core hole of a slab in VASP, in PBEsol and then r²SCAN, 5 runs (90 atoms): 363 to 489 s each on 16 vCPUs (AMD EPYC, Intel Xeon).", "a core hole of a slab in VASP, in PBEsol and then r²SCAN and then HSE06, 5 runs (90 atoms): 301 to 512 s each on 16 vCPUs (AMD EPYC)."]}